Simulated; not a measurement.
{"formula": "Cs4AgAu3", "space_group": "Pmm2", "property": "band gap", "method": {"name": "HSE06, without phonons or spin–orbit coupling, but for the values that name the coupling", "program": "dft", "known_error": "In our tests HSE06 closed several narrow gaps, of up to 0.3 eV, and an optical one of 0.75 eV. A zero can also be false where the real crystal has a lower symmetry."}, "caution": "The crystal's structure or ground state is in some doubt; see the notes after the results.", "structure": {"cell": {"a": 5.016, "b": 5.118, "c": 12.789}, "sites": [["Cs", "1a", 0, 0, 0], ["Cs", "1b", 0, 0.5, 0.4869], ["Cs", "1c", 0.5, 0, 0.2764], ["Cs", "1d", 0.5, 0.5, 0.7791], ["Ag", "1a", 0, 0, 0.6842], ["Au", "1b", 0, 0.5, 0.1968], ["Au", "1c", 0.5, 0, 0.5785], ["Au", "1d", 0.5, 0.5, 0.0776]], "relaxed_in": "r²SCAN", "starting_structure": "a calculated one from the Alexandria database"}, "values": {"band_gap_eV": 0.0, "band_gap_with_spin_orbit_eV": 0.0}, "ground_state": {"method": "r²SCAN", "program": "dft", "energy_above_hull_meV_per_atom": 18, "band_gap_eV": 0.0, "band_gap_with_spin_orbit_eV": 0.0, "magnetic_order": "none"}, "notes_on_the_results": {"notes": ["The valence and conduction bands overlap, by at least 0.15 eV.", "When HSE06 is made self-consistent with spin–orbit coupling, any gap is still under 0.05 eV.", "The remaining notes are on the crystal's structure and ground state.", "The ground state's bands, in r²SCAN, touch or overlap only slightly, and that functional can close a real gap."]}, "run_times": {"this_property": ["HSE06 single point with band energies (8 atoms, 64 k-points, bands at 5 k-points): 44 s on 16 vCPUs (Intel Xeon).", "HSE06+SOC single point with band energies (8 atoms, 64 k-points, bands at 3 k-points): 4.2 min on 32 vCPUs (Intel Xeon).", "Together these used 2.4 vCPU-hours."]}}